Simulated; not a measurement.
{"formula": "Ca8As5H", "space_group": "I-4", "property": "relaxed structure and formation energy", "method": {"name": "r²SCAN+rVV10", "program": "dft"}, "notes": ["A learned potential took the relaxation's first steps, and DFT finished it. No distortion of lower symmetry was looked for, except any that an order of spins or orbitals brings, so the crystal may be unstable against one.", "The hull is built from a list of measured and predicted phases of these elements, in the same method. Most of those were relaxed by a learned potential and then loosely by DFT, which in a few left the potential's cell as it was.", "A label such as Ca1 counts that element's sites, in the structure's order.", "The formation energy is relative to fcc Ca, grey As and H₂ molecules.", "Our list of phases has no other structure of this formula, so none was compared.", "The gap in r²SCAN+rVV10 is typically 20 to 30% too narrow, by our tests."], "structure": {"cell": {"a": 8.807, "c": 8.921}, "sites": [["Ca", "8g", 0.0657, 0.18, 0.3013], ["Ca", "8g", 0.0753, 0.3126, 0.928], ["As", "2a", 0, 0, 0], ["As", "8g", 0.1325, 0.2501, 0.6159], ["H", "2c", 0, 0.5, 0.25]], "relaxed_in": "r²SCAN+rVV10", "before_relaxation": {"source": "a calculated one from the Alexandria database", "space_group": "I-4", "cell": {"a": 8.88, "c": 9.003}, "sites": [["Ca", "8g", 0.0643, 0.1818, 0.3018], ["Ca", "8g", 0.0746, 0.3116, 0.9268], ["As", "2a", 0, 0, 0], ["As", "8g", 0.1329, 0.2501, 0.6155], ["H", "2c", 0, 0.5, 0.25]]}}, "values": {"formation_energy_eV_per_atom": -1.277, "energy_above_hull_meV_per_atom": 60, "cohesive_energy_eV_per_atom": 3.8, "band_gap_eV": 1.62, "gap_is_direct": false, "least_direct_gap_eV": 1.9, "density_g_per_cm3": 3.34, "volume_Å3_per_atom": 24.71, "magnetic_order": "none", "dimensions_of_bonding": 3, "is_polar": false, "nearest_neighbours_Å": {"Ca–As": 2.88, "Ca–H": 2.91}, "neighbours": {"Ca1": "5 As at 2.91 to 3.28 Å and 1 H at 2.91 Å", "Ca2": "5 As at 2.88 to 3.23 Å, 1 Ca at 3.36 Å and 1 H at 3.38 Å", "As1": "8 Ca (4 at 2.90 and 4 at 3.17 Å)", "As2": "8 Ca at 2.88 to 3.28 Å", "H": "8 Ca (4 at 2.91 and 4 at 3.38 Å)"}, "lowest_mixture_of_other_formulas": [{"formula": "Ca5As3H", "space_group": "P6_3/mcm", "share_of_atoms": 0.643, "formation_energy_eV_per_atom": -1.312, "structure_is_by_analogy": true}, {"formula": "Ca3As2", "space_group": "Pnma", "share_of_atoms": 0.357, "formation_energy_eV_per_atom": -1.382, "structure_is_from": "our own calculations"}], "energy_above_that_mixture_meV_per_atom": 60}, "notes_on_the_results": {"notes": ["Through its 5 As and 1 H, each Ca shares faces with 5 Ca, edges with 6 Ca, and corners with 15 Ca (Ca–As/H–Ca 128 to 162°).", "No moments survive from a start with parallel spins.", "The band gap is indirect, from Γ to the zone-boundary point k = (0.5, 0.5, 0). The least direct gap lies at a point near k = (0.28, 0.09, 0.21). Here k is in the reciprocal axes of the conventional cell."], "on_the_method": {"known_error": "On compounds with a large volume per atom in our tests, it missed measured formation enthalpies by 0.06 eV per atom and volumes by 1.7% on average. Its competing phases and elements may have used any of our builds. Put on one zero, their energies agreed within 0.13 meV per atom in nine of ten, but about one magnetic run in fifty ended in another state."}}, "run_times": {"relaxation_and_ground_state": ["The learned potential PET-MAD, first guess at the structure, which DFT may not use (14 atoms): 16 s on 4 vCPUs (AMD EPYC).", "r²SCAN+rVV10 single point (14 atoms, 3×3×3 k-mesh, spin-polarised): 47 s on 4 vCPUs (Intel Xeon).", "r²SCAN+rVV10 relaxation, 2 runs (14 atoms): 9 s (3×3×3 k-mesh, 5 steps) and 15 s (108 k-points, 2 steps) on 16 vCPUs (Intel Xeon).", "r²SCAN+rVV10 single point with band energies, 2 runs (14 atoms, 3×3×3 k-mesh): 7 s (bands at 45 k-points) and 11 s (bands at 29 k-points) on 16 vCPUs.", "r²SCAN+rVV10 single point with band energies (14 atoms, 3×3×3 k-mesh, bands at 15 k-points): 11 s on 4 vCPUs (AMD EPYC).", "Together these used 16 vCPU-minutes."]}}